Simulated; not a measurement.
{"formula": "CeP5O14", "space_group": "Pmna", "property": "effective masses", "method": {"name": "r²SCAN+U without spin–orbit coupling or phonons, as the bare bands' conductivity masses, averaged over each edge's carriers at 300 K", "program": "The DFT code and BoltzTraP2 26.3.1"}, "notes": ["A carrier's mass is the harmonic mean over directions.", "The distance to the next band is the least at one k-point, among the states within 0.1 eV of the edge.", "A density-of-states mass is that of one band with both spins which would hold as many carriers.", "The moments are held in their order, which a real crystal may have lost at 300 K. Another order, even of nearly the same energy, can halve or double a heavy mass.", "Values are capped at 50 mₑ. A heavier mass is only rough, and the interpolation's noise can make it far too light.", "These masses can depend strongly on the U, and with the same U two codes differed by a quarter in one of our tests. Real carriers in such a crystal may hop as small polarons, which are left out.", "Coordinates of k are in the reciprocal axes of the conventional cell.", "The remaining notes are on the crystal's structure and ground state.", "In our tests on UO₂, CeO₂ and CeF₃, the gap in r²SCAN+U was about 1 to 3 eV too narrow (against the measured gaps in Chen and Kaltsoyannis, J. Phys. Chem. C 126, 11426, 2022; Lukens et al., Chemical Science, 2023; and Itoh et al., Journal of Luminescence, 2009).", "r²SCAN+U can choose the wrong magnetic order, or give one to a crystal that really has none."], "caution": "Some of these results are doubtful; see the notes after them.", "values": {"electron_mass_mₑ": "over 50", "electron_masses_by_direction_mₑ": {"along c": "over 50", "along b": "over 50", "along a": "over 50"}, "electron_density_of_states_mass_mₑ": 27, "effective_density_of_conduction_states_at_300_K_per_cm3": 3.6e+21, "conduction_bottom_at": "zone-boundary point k = (0, 0.5, 0)", "distance_to_the_next_conduction_band_of_its_spin_eV": 0.0, "distance_to_the_conduction_bottom_of_the_other_spin_eV": 0.87, "hole_mass_mₑ": "over 50", "hole_masses_by_direction_mₑ": {"along a": "over 50", "along c": "over 50", "along b": "over 50"}, "hole_density_of_states_mass_mₑ": 26, "effective_density_of_valence_states_at_300_K_per_cm3": 3.3e+21, "valence_top_at": "zone-boundary point k = (0, 0.5, 0)", "distance_to_the_next_valence_band_of_its_spin_eV": 0.0, "distance_to_the_valence_top_of_the_other_spin_eV": 2.91}, "structure": {"cell": {"a": 13.159, "b": 8.844, "c": 9.129}, "sites": [["Ce", "4h", 0, 0.2243, 0.1874], ["P", "4e", 0.2058, 0, 0], ["P", "4f", 0.1763, 0.5, 0], ["P", "4h", 0, 0.1868, 0.753], ["P", "8i", 0.1635, 0.2643, 0.5506], ["O", "4h", 0, 0.034, 0.6869], ["O", "4h", 0, 0.2115, 0.9129], ["O", "8i", 0.0937, 0.2859, 0.688], ["O", "8i", 0.1127, 0.2753, 0.4084], ["O", "8i", 0.1216, 0.4188, 0.1172], ["O", "8i", 0.1523, 0.0863, 0.1148], ["O", "8i", 0.2161, 0.1096, 0.5855], ["O", "8i", 0.2454, 0.3878, 0.5829]], "relaxed_in": "r²SCAN+U (U = 1 eV on Ce)", "starting_structure": "a measured one from the Crystallography Open Database"}, "ground_state": {"method": "r²SCAN+U", "program": "dft", "energy_above_hull_meV_per_atom": 0, "magnetic_order": "ferromagnetic", "kind_of_order_is_decided_in_this_method": false}, "notes_on_the_results": {"notes": ["Electrons, whose edge lies at the zone-boundary point k = (0, 0.5, 0): 540 mₑ along c, 680 along b and 3400 along a, with a harmonic mean of 830. Their density-of-states mass, that of one band with both spins which would hold as many carriers as all their valleys do, is 27.3 mₑ. At the edge's own wavevector, the next band of its spin lies 0.01 eV higher. Among the states within 0.1 eV of the edge, that vertical distance falls to zero. The other spin's edge lies about 0.87 eV higher.", "Holes, whose edge lies at the zone-boundary point k = (0, 0.5, 0): 6800 mₑ along a, 13000 along c and 55000 along b, with a harmonic mean of 12000. Their density-of-states mass, that of one band with both spins which would hold as many carriers as all their valleys do, is 26.0 mₑ. Three bands of one spin meet at the edge, to within 5 meV. The other spin's edge lies about 2.91 eV lower.", "HSE06 puts the conduction bottom at Γ, so the electrons' masses may differ from these.", "HSE06 puts the valence top at Γ, so the holes' masses may differ from these.", "The gap of these bands, 2.05 eV, is well under HSE06's, 4.19, so their edges may be other states than the real ones, or have other shapes.", "The conduction band may be cerium's 4f, which r²SCAN misplaces.", "The interpolation failed our checks on a uniform k-mesh of 72 points, so these masses are from one of 150, with any finer points near the band edges.", "The remaining notes are on the crystal's structure and ground state.", "The magnetic order is undecided, since the lowest states are too close to rank with confidence."], "on_the_method": {"known_error": "We have no test on magnets or on bands as narrow as its electrons' and holes', whose masses depend strongly on the functional and the U, and whose real carriers often hop as small polarons."}}, "run_times": {"this_property": ["r²SCAN+U single point with band energies, 8 runs (80 atoms, 36 k-points, spin-polarised): from 5.9 min (bands at 28 k-points) to 49 min (bands at 320 k-points) on 16 vCPUs, summing to 2.9 h.", "BoltzTraP2, band interpolation and Boltzmann transport, 2 runs (80 atoms, 16 bands): 3 s (36 irreducible k-points) and 5 s (20 irreducible k-points) on 4 vCPUs.", "Together these used 47 vCPU-hours."]}}